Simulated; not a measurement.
{"formula": "La3YAl4", "space_group": "P4/mmm", "property": "optical response and colour of a metal", "method": {"name": "r²SCAN", "program": "dft", "known_error": "In our tests on 21 metals, its reflectance near 633 nm missed the measured one by 4 percentage points in the median, but by 19 to 28 in copper, TiN and AuAl₂, and in an earlier test by 38 in VN."}, "notes": ["The spectrum is that of independent particles, without local fields or spin–orbit coupling. The free electrons' damping isn't calculated, but taken as 0.1 eV. The transitions between bands are smeared by 0.1 eV, and their lifetimes, which would smooth peaks and dips, are left out.", "A reflectance is a flat surface's at normal incidence, and the colour is that of its mirror reflection in daylight. They and ε are means over polarisations. The film is free-standing and has that mean ε, and the sunlight is AM1.5G. The sphere is far smaller than the wavelength, and a value for a range is a mean over photon energy. The dip is the lowest clear local minimum from 390 to 750 nm, and its place is only rough.", "r²SCAN misplaces the f levels of La, so the transitions from or to them are unreliable.", "The lowest plasmon is taken as the first energy at which ε₁ rises through zero with an ε₂ under 2, or under 5 if that zero is sharp. The strongest peak of energy loss can lie far higher. Over 8 eV ε₁ often grazes zero, so the plasmon can be many eV wide, and another zero could have counted. Its energy hasn't been tested against measurement."], "structure": {"cell": {"a": 3.752, "c": 15.119}, "sites": [["La", "1a", 0, 0, 0], ["La", "2g", 0, 0, 0.2577], ["Y", "1b", 0, 0, 0.5], ["Al", "2h", 0.5, 0.5, 0.1291], ["Al", "2h", 0.5, 0.5, 0.3918]], "relaxed_in": "r²SCAN", "starting_structure": "a calculated one from the Alexandria database"}, "values": {"unscreened_plasma_energy_of_free_electrons_eV": 3.0, "least_unscreened_plasma_energy_over_polarisations_eV": 2.43, "polarisation_of_plasmon_and_onset": "across c", "lowest_plasmon_eV": 12.27, "interband_onset_eV": null, "reflectance_percent": {"450 nm": 64, "550 nm": 58, "633 nm": 63, "650 nm": 64}, "permittivity_at_633_nm": {"ε1": -6.8, "ε2": 26}, "dip_in_reflectance": {"wavelength_nm": 540, "reflectance_percent": 58}, "interband_ε2": {"0.5 eV": 13, "0.75 eV": 26, "1 eV": 40, "1.25 eV": 44, "1.5 eV": 42, "2 eV": 25, "3 eV": 12, "5 eV": 4.7}, "plasmonic_quality_−ε1/ε2_at_633_nm": 0.26, "colour_CIELAB": {"L*": 82, "a*": 4, "b*": -4, "C*": 5}, "sunlight_absorbed_by_an_opaque_piece_percent": 38, "daylight_through_a_10_nm_film_percent": 19, "width_of_hyperbolic_range_eV": 0.0, "absorption_of_a_small_sphere_in_water_um2_per_um3": {"400 to 700 nm": 13, "700 to 1350 nm": 3.1}, "mean_interband_ε2_from_800_to_2500_nm": 35}, "ground_state": {"method": "r²SCAN", "program": "dft", "energy_above_hull_meV_per_atom": 72, "magnetic_order": "none"}, "notes_on_the_results": {"notes": ["The free electrons' plasma energy is 3.00 eV (3.3 across c and 2.4 along c). The plasmon is given for light polarised across c, where the crystal conducts best. That polarisation's ε₁ first rises through zero at 0.47 eV, but with an ε₂ of 17 that is too damped to count as a plasmon. The lowest zero that is sharp, or has little loss, is the plasmon at 12.27 eV.", "Up to 8 eV, the mean ε₂ of the transitions between bands has local peaks of 43 at 1.3 eV and 6.6 at 6.3 eV. For light polarised across c, the ε₂ of the transitions between bands is already over 1 at 0.3 eV, the lowest energy that is looked at, so no onset is given. A clear window, in which it stays under 1 just above the plasmon, is looked for only where the plasmon lies under 5 eV.", "At 633 nm, depending on the polarisation, it reflects 64% across c and 60% along c, a contrast of 4 points.", "Between 0.5 and 5 eV, a small sphere of it in water absorbs with its most prominent peak at 4.49 eV, where its cross-section for each volume is 118 μm² per μm³ and ε is −3.1 + 3.6i. The sphere's plasmon needs ε₁ near −3.5 and a small ε₂.", "From 0.41 eV to 0.46 eV, ε₁ is negative for one polarisation and positive for another. But to count as hyperbolic it has to be larger in size than ε₂ in both, and no such range is 0.05 eV wide. Within that stretch it comes nearest at 0.45 eV, where ε is −3.7 + 18i across c and 5.4 + 31i along c."]}, "run_times": {"this_property": ["r²SCAN single point with independent-particle optics (8 atoms, 256 k-points, 128-point k-mesh for the optics, 130 bands, k·p interpolation between the k-points): 88 s on 4 vCPUs (AMD EPYC)."]}}